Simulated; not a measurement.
{"formula": "AuRhF6", "space_group": "R-3", "property": "magnetic ground state among collinear orders", "method": {"name": "r²SCAN", "program": "dft", "known_error": "On insulators without a U in our tests, it told rightly whether a magnet has a net moment or is an antiferromagnet in 124 of 135, missed measured ordered moments by 0.4 μB on average, and gave an order to 9 of 22 that really have none. Its competing phases and elements may have used one too. Put on one zero, their energies agreed within 0.13 meV per atom in nine of ten, but about one magnetic run in fifty ended in another state."}, "notes": ["The moments are spins alone, and a site's is that within a sphere whose radius is about 0.4 of its atom's shortest bond. That holds only a third to three quarters of a 4d or 5d ion's spin.", "The values with spin–orbit coupling rest on a further run, with no atom moved and the spins started along c. All the others leave it out.", "The magnetic orders were compared without spin–orbit coupling, which is strong on Rh, and can change which is lowest."], "caution": "Some of these results are doubtful; see the notes after them.", "structure": {"cell": {"a": 5.013, "c": 14.342}, "sites": [["Au", "3a", 0, 0, 0], ["Rh", "3b", 0, 0, 0.5], ["F", "18f", 0.0126, 0.3225, 0.4212]], "relaxed_in": "r²SCAN", "starting_structure": "a calculated one, made by putting other elements into a structure from the Materials Project or the Crystallography Open Database and relaxing it with the learned potential PET-OMat"}, "values": {"magnetic_order": "ferromagnetic", "kind_of_order_is_decided_in_this_method": true, "net_moment_μB_per_formula_unit": 2.0, "magnetisation_T": 0.22, "site_moments_μB": {"Au": 0.82, "Rh": 0.32, "F": 0.12}, "with_spin_orbit": {"sizes_of_spin_moments_μB": {"Au": 0.8, "Rh": 0.31}, "net_spin_moment_μB_per_formula_unit": 1.93}, "without_it_on_the_same_k_points": {"sizes_of_spin_moments_μB": {"Au": 0.82, "Rh": 0.32}, "net_spin_moment_μB_per_formula_unit": 2.0}, "list_of_orders": [{"order": "parallel spins", "energy_meV_per_magnetic_atom": 0}, {"order": "spins opposed in 2/3 of the Au–Au pairs at 5.01 Å and 2/3 at 5.59 Å (0.1 μB on Rh)", "energy_meV_per_magnetic_atom": 34}, {"order": "spins opposed in 2/3 of the Au–Au pairs at 5.01 Å and 1/3 at 5.59 Å (0.1 μB on Rh)", "energy_meV_per_magnetic_atom": 57}, {"order": "spins opposed in none of the Au–Au pairs at 5.01 Å and all at 5.59 Å (no moment on Rh)", "energy_meV_per_magnetic_atom": 70}]}, "ground_state": {"method": "r²SCAN", "program": "dft", "energy_above_hull_meV_per_atom": 51}, "notes_on_the_results": {"notes": ["By their coarse meshes of k-points, the list's energies can be several meV off.", "This is the lowest state found from ten collinear starts. The list's distances and energies, per Au, are from rougher runs with fewer k-points, on the structure relaxed from parallel spins. With the full k-points, and relaxed only where that promised a gain, the best other state lies 34 meV per Au higher. The list leaves out further states, from +74 up.", "Without a U, the gap in r²SCAN of a compound with moments on an open d shell can be several times too narrow."]}}